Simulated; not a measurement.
{"formula": "CeTeCl", "space_group": "P4/nmm", "property": "lattice thermal conductivity", "of": {"temperature_K": 600}, "method": {"name": "the phonons' Boltzmann equation with three-phonon, four-phonon and isotope scattering but none by spins, and wave-like tunnelling between branches, on forces from r²SCAN+rVV10", "program": "The DFT code, phono3py 4.13 and FourPhonon 1.3, with our own scripts for the force constants", "known_error": "In our test of r²SCAN near 300 K on 7 crystals with such strongly damped phonons, it was typically a factor of 1.4 from the measured value, and mostly too low. None of those was a metal or a magnet, or held hydrogen."}, "notes": ["The crystal is taken as perfectly ordered, and any mixing of its elements on one kind of site, as in a solid solution, would usually lower the conductivity, and greatly if their masses differ widely.", "The conductivity is a mean over directions, for the perfect lattice as it is at 0 K, whether or not that survives to this temperature.", "The force constants were fitted to the forces in 54 randomly displaced supercells, with Born charges found by perturbation theory with PBEsol+U, on the crystal as relaxed in that, with a U of 4 eV on Ce.", "The forces are those of the antiferromagnetic state that was calculated, at 0 K. Heat that the spins carry is left out, and so is their scattering of phonons. That scattering would lower the lattice's part, above all where the spins are disordered. In our test at 300 K, MnF₂, MnO and MnTe, and NiO and Fe₂O₃ with a U, came out at 0.7 to 1.4 times their measured conductivities, but Cr₂O₃ at 3.4 times.", "The strongest bonds set the cubic forces' share, which says little of a loosely held atom.", "The carriers' medians are weighted by the heat that each mode carries, and that of the free path needn't be the product of the other two. These medians follow whichever modes still carry the heat, so more scattering can raise them.", "Branches are counted from the lowest at each wavevector.", "The phonons' mesh has 2,025 wavevectors, and a listed mode's share of the heat is that of all its equivalent wavevectors together. The modes nearest Γ also stand for the longer waves that the mesh misses, so their shares, and those of the lowest frequencies, depend on the mesh.", "Tunnelling between branches is in the conductivity, and is left out of the shares of the heat and of the medians.", "The heat capacity and the diffusivity too are the vibrations' alone.", "Wavevectors q are in the reciprocal axes of the conventional cell.", "The values leave out spin–orbit coupling.", "The remaining notes are on the crystal's structure and ground state.", "r²SCAN leaves the 4f electron of trivalent Ce at the Fermi level, which can make an insulator a metal. A partly filled 4f shell has several states in r²SCAN, and a calculation can end in one that is up to 0.1 eV per atom above the lowest.", "The ground state leaves out spin–orbit coupling, which may narrow its gap.", "Beside the open 4f shell of trivalent Ce, Eu or Yb, the gap in r²SCAN+rVV10 usually opens at the 4f levels, and was 4 to 8 times too narrow in our tests on five oxides.", "r²SCAN+rVV10 can choose the wrong magnetic order, or give one to a crystal that really has none."], "caution": "Some of these results are doubtful; see the notes after them.", "values": {"conductivity_W_per_m_K": 1.9, "conductivity_by_axis_W_per_m_K": {"a": 2.1, "b": 2.1, "c": 1.6}, "isotopically_pure_conductivity_W_per_m_K": 1.9, "conductivity_in_100_nm_grains_W_per_m_K": 1.7, "conductivity_by_axis_within_one_100_nm_grain_W_per_m_K": {"a": 1.9, "b": 1.9, "c": 1.3}, "frequency_below_which_heat_is_carried_in_100_nm_grains_cm-1": {"50%": 72, "90%": 191}, "percent_of_heat_by_the_lowest_three_branches_in_100_nm_grains": 46, "lattice_thermal_diffusivity_mm2_per_s": 1.3, "isochoric_heat_capacity_MJ_per_m3_K": 1.48, "heat_carriers": {"median_free_path_nm": 5.4, "median_speed_km_per_s": 2.2, "median_lifetime_ps": 2.9, "percent_of_heat_capacity_that_carries_half_the_heat": 5.1}, "frequency_below_which_heat_is_carried_cm-1": {"50%": 65, "90%": 185}, "percent_of_heat_by_frequency_cm-1": {"0 to 25": 17, "25 to 50": 21, "50 to 75": 20, "75 to 100": 13, "100 to 125": 6, "125 to 150": 5, "150 to 175": 5, "175 to 200": 6, "200 to 225": 5, "over 225": 2}, "percent_of_heat_by_branch": {"1": 20, "2": 15, "3": 18, "4": 7, "5": 8, "6": 2, "7 to 18": 31}, "modes_that_carry_the_most_heat": [{"branch": 3, "at": "q = (1/15, 0, 0)", "equivalent_wavevectors": 4, "frequency_cm-1": 19, "speed_km_per_s": 3.9, "lifetime_ps": 30, "percent_of_heat": 2.4}, {"branch": 3, "at": "q = (1/15, 0, 1/9)", "equivalent_wavevectors": 8, "frequency_cm-1": 27, "speed_km_per_s": 4.0, "lifetime_ps": 16, "percent_of_heat": 2.3}, {"branch": 3, "at": "q = (0, 0, 1/9)", "equivalent_wavevectors": 2, "frequency_cm-1": 19, "speed_km_per_s": 4.2, "lifetime_ps": 48, "percent_of_heat": 2.0}, {"branch": 1, "at": "q = (1/15, 0, 1/9)", "equivalent_wavevectors": 8, "frequency_cm-1": 15, "speed_km_per_s": 2.2, "lifetime_ps": 38, "percent_of_heat": 1.6}, {"branch": 1, "at": "q = (1/15, 0, 0)", "equivalent_wavevectors": 4, "frequency_cm-1": 11, "speed_km_per_s": 2.2, "lifetime_ps": 44, "percent_of_heat": 1.1}, {"branch": 1, "at": "q = (1/15, 1/15, 0)", "equivalent_wavevectors": 4, "frequency_cm-1": 14, "speed_km_per_s": 1.9, "lifetime_ps": 61, "percent_of_heat": 1.0}, {"branch": 2, "at": "q = (1/15, 0, 1/9)", "equivalent_wavevectors": 8, "frequency_cm-1": 16, "speed_km_per_s": 2.4, "lifetime_ps": 17, "percent_of_heat": 0.9}, {"branch": 1, "at": "q = (1/15, 1/15, 1/9)", "equivalent_wavevectors": 8, "frequency_cm-1": 17, "speed_km_per_s": 2.0, "lifetime_ps": 28, "percent_of_heat": 0.9}], "heat_capacity_weighted_anharmonic_linewidth_percent_of_frequency": 4.2, "cubic_forces_at_classical_thermal_displacements_percent_of_harmonic": 22, "four_phonon_percent_of_heat_carrying_phonons_scattering": 15, "tunnelling_percent_of_conductivity": 7}, "structure": {"origin_choice": 2, "cell": {"a": 4.493, "c": 8.219}, "sites": [["Ce", "2c", 0.25, 0.25, 0.2405], ["Te", "2c", 0.25, 0.25, 0.6381], ["Cl", "2a", 0.75, 0.25, 0]], "relaxed_in": "r²SCAN+rVV10", "starting_structure": "a calculated one from the Materials Project"}, "ground_state": {"method": "r²SCAN+rVV10", "program": "dft", "energy_above_hull_meV_per_atom": 0, "magnetic_order": "antiferromagnetic", "kind_of_order_is_decided_in_this_method": false}, "notes_on_the_results": {"notes": ["The conductivity would be 19% higher without four-phonon scattering, and 1% lower in the relaxation-time approximation.", "Our own correction for the longest sound waves, which phono3py's mesh samples poorly, gives 6% of the conductivity.", "The grains' walls are taken to scatter every phonon. The conductivity in grains includes 0.14 W/(m K) of tunnelling, which was calculated again with the walls' scattering added to the modes' widths. The values by axis within one grain include tunnelling.", "Tunnelling isn't calculated again for the mean values without four-phonon scattering and with one isotope of each element, but is held at 0.14 W/(m K).", "By the fitted force constants, the lowest optical mode at Γ is 60 cm⁻¹, moving the atoms mostly perpendicular to c, with 73% of its kinetic energy on Ce and 27% on Te; and the lowest mode of the waves that double the cell, at Z, is 41 cm⁻¹, moving the atoms mostly perpendicular to c, with 55% of its kinetic energy on Te and 45% on Ce. A mode can be low because its atoms are heavy, so these shares needn't show which atom is held most loosely.", "At 600 K its phonons are strongly damped. Heat then also shifts their frequencies, which is left out, and can change the value by a third or more.", "The fitted force constants give no imaginary phonon.", "Its harmonic spectrum, by frozen waves, isn't settled, since with the k-points and the smearing of the runs for the forces, and no atom moved, a moment ended 2.0 μB from its value in the relaxed crystal. So its stability isn't known, and the same may have spoilt the numbers here.", "The remaining notes are on the crystal's structure and ground state.", "The magnetic order is undecided, since the lowest states are too close to rank with confidence.", "The gap depends on the order: in r²SCAN+rVV10 and on the same k-points, another state, with a net moment of 1.0 μB per formula unit, has a gap that is 0.09 eV narrower."]}, "run_times": {"this_property": ["Drawing of randomly displaced supercells: 1 s on 4 vCPUs (AMD EPYC).", "r²SCAN+rVV10 single point, 58 runs (spin-polarised): from 33 s (36 atoms, 2×2×2 k-mesh) to 3.6 min (60 atoms, 12 k-points) on 16 vCPUs (AMD EPYC), summing to 75 min.", "PBEsol+U single point, 12 runs (spin-polarised): from 36 s (12 atoms, 3×3×3 k-mesh, light settings) to 3.8 min (12 atoms, 192 k-points) on 4 vCPUs (AMD EPYC), summing to 20 min.", "PBEsol+U search for the lowest filling of the orbitals, 2 runs (12 atoms, 8 k-points, spin-polarised, light settings): 14 s to 2.5 min each on 4 vCPUs (AMD EPYC).", "PBEsol+U relaxation (12 atoms, 64 k-points, spin-polarised, 5 steps): 5.5 min on 4 vCPUs (AMD EPYC).", "PBEsol+U relaxation, 2 runs (12 atoms, spin-polarised): 71 s (72 k-points, 4 steps) and 73 s (120 k-points, 2 steps) on 16 vCPUs (AMD EPYC).", "PBEsol+U single point with band energies, 3 runs (6 atoms, 216 k-points, spin-polarised): from 53 s (bands at 4 k-points) to 84 s (bands at 145 k-points) on 4 vCPUs (AMD EPYC), summing to 3.2 min.", "PBEsol+U DFPT permittivity and Born charges with their ground state (6 atoms, 216 k-points, 960-point k-mesh for the field's response in a reduced basis, 2,688-point k-mesh for the sum of the electric susceptibility, spin-polarised): 4.5 min on 32 vCPUs (AMD EPYC).", "phono3py and FourPhonon, phonon Boltzmann transport with three-phonon scattering and randomly sampled four-phonon processes, after a fit of force constants to given forces (6 atoms, 2,025 three-phonon q-points): 3.7 min on 16 vCPUs (AMD EPYC).", "Together these used 26 vCPU-hours."]}}